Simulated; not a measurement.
{"series": "The Si-rich antiphase boundary on (1 1 1), with the vector 1/2[1 0 0], in fluorite conductors", "what_changes": "the conductor", "about": "These values are gathered from the members' own records, and the series may have further members that aren't given here. A pair of members is compared in the methods that have both. The methods disagree on it if two put it in opposite orders, each by more than any stated margin, and it's otherwise too close to tell if one is within that margin. Signs are counted likewise. A percentage is null where the mean size is within the margin. Agreement between methods doesn't show that they're right.", "quantities": [{"quantity": "the specific resistance at 300 K, in fΩ m²", "methods_and_checks": ["Plane-wave DFT, of a sharp fault that r²SCAN relaxed. A resistance is from the Landauer transmission, and leaves out the perfect crystals' ballistic one. We found no usable measurement of the resistance of a boundary or fault in such a compound. On elemental metals' clean boundaries this method missed its lab check, as in earlier studies, since real polycrystals resisted up to several times as much. These energies haven't been compared with measurements."], "members": [{"member": "CoSi2 (fluorite)", "r²SCAN": 0.841, "PBEsol": 0.758, "LAK": 0.933}, {"member": "NiSi2 (fluorite)", "r²SCAN": 1.04, "PBEsol": 0.949, "LAK": 1.09}], "agreement": {"margin": 0.03, "all methods": {"on_each_member's_sign": {"agree": 2, "disagree": 0}, "on_each_pair's_order": {"agree": 1, "disagree": 0}}, "PBEsol against r²SCAN": {"on_each_member's_sign": {"agree": 2, "disagree": 0}, "on_each_pair's_order": {"agree": 1, "disagree": 0}, "mean_difference": -0.087, "mean_absolute_difference_as_percent_of_the_mean_size": 9.3, "mean_absolute_difference_in_changes_between_members_as_percent_of_their_mean_size": 4.0}, "LAK against r²SCAN": {"on_each_member's_sign": {"agree": 2, "disagree": 0}, "on_each_pair's_order": {"agree": 1, "disagree": 0}, "mean_difference": 0.071, "mean_absolute_difference_as_percent_of_the_mean_size": 7.5, "mean_absolute_difference_in_changes_between_members_as_percent_of_their_mean_size": 21.1}}}]}